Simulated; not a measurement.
{"formula": "Fr2ZrBr6", "space_group": "Fm-3m", "property": "electric field gradients and quadrupole couplings", "method": {"name": "r²SCAN+rVV10", "program": "dft", "known_error": "In our tests on 74 crystals, 83 quadrupole couplings of various elements lay typically 10% from the measured ones, and within 25% four times in five, though small ones can be far off."}, "notes": ["The gradients are for atoms at rest. Vzz is the tensor's principal value of largest size. A coupling is the size of eQVzz/h, for the isotope's tabulated quadrupole moment Q (Stone, IAEA, INDC(NDS)-0833, 2021).", "The values leave out spin–orbit coupling.", "The remaining notes are on the crystal's structure and ground state.", "Nearly all the compounds of Fr from which the hull is built are copies of like elements' compounds, so a missing competing phase is likelier than usual.", "The gap of a halide in r²SCAN+rVV10 is typically 25 to 35% too narrow, by our tests."], "structure": {"cell": {"a": 10.899}, "sites": [["Fr", "8c", 0.25, 0.25, 0.25], ["Zr", "4a", 0, 0, 0], ["Br", "24e", 0.2418, 0, 0]], "relaxed_in": "r²SCAN+rVV10", "starting_structure": "a guess, made by putting other elements into another crystal's structure, with its cell estimated from like compounds, by learned potentials and a fit to DFT's volumes"}, "values": {"sites": {"Fr": {"Vzz_1e21_V_per_m2": 0.0}, "Zr": {"Vzz_1e21_V_per_m2": 0.0}, "Br": {"Vzz_1e21_V_per_m2": 11.5, "asymmetry": 0.0, "Vzz_axis": "along ⟨100⟩ (towards a neighbouring Zr)", "isotope": "79Br", "quadrupole_coupling_size_MHz": 86.1, "highest_NQR_line_MHz": 43.1}}}, "ground_state": {"method": "r²SCAN+rVV10", "program": "dft", "energy_above_hull_meV_per_atom": 0, "magnetic_order": "none"}, "notes_on_the_results": {"notes": ["Among the atoms of Br, Vzz lies along 3 different directions.", "By Löwdin's projections, Br's p orbital along the axis of Vzz holds 1.74 electrons, and the two across it 1.87 each on average. These counts move charge from anions to cations, so they compare only between sites with like neighbours, and to about 0.03 electron. In our tests an imbalance of under 0.2 electron followed the gradient poorly."]}, "run_times": {"this_property": ["r²SCAN+rVV10 single point with electric field gradients (9 atoms, 5×5×5 k-mesh): 26 s on 4 vCPUs (Intel Xeon).", "r²SCAN+rVV10 single point (9 atoms, 5×5×5 k-mesh): 29 s on 4 vCPUs (Intel Xeon).", "Together these used 3.7 vCPU-minutes."]}}